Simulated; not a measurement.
{"formula": "PdBi", "space_group": "P6_3/mmc", "property": "shifts of the vibrations at Γ with pressure", "method": {"name": "harmonic modes at Γ, from force constants by perturbation theory in r²SCAN, in cells with 2% less and more volume, with the shape and atoms relaxed", "program": "The DFT code, with our own scripts for the modes and their slopes", "known_error": "In our only test on a metal, Sb, the slope was nearly twice the measured one, while in 14 insulators without moments, half of 62 measured slopes, all under 10 cm⁻¹ per GPa, were met within 0.4."}, "notes": ["A Grüneisen parameter is −d ln ν/d ln V, and a slope is that times the frequency over the bulk modulus, both at zero pressure and 0 K.", "In our tests, two codes' Grüneisen parameters differed by up to 0.15 for lines above 170 cm⁻¹, and mostly by up to 0.4 for those from 90 to 150, and none under 90 was compared. For a line near 90 cm⁻¹ that pressure softens fast, they were −5.9 and −4.4.", "In our tests on 20 non-magnetic metals in r²SCAN, 1.5 times the k-points along each axis changed the highest line's Grüneisen parameter by 3% or less in 18, and by 10 and 14% in the other two.", "The k-points can move a metal's low modes far: in our tests a denser mesh raised one by half in one metal, and made a large imaginary one real in another.", "The vibrations are calculated without spin–orbit coupling, which can shift them with such heavy atoms."], "caution": "Some of these results are doubtful; see the notes after them.", "values": {"highest_mode_slope_cm-1_per_GPa": 4.4, "highest_mode_gruneisen_parameter": 2.55, "least_gruneisen_parameter_of_modes_from_50_cm-1": 2.3, "modes": [{"frequency_cm-1": 87, "symmetry": "E2g", "allowed_in": "Raman", "gruneisen_parameter": 2.5, "slope_cm-1_per_GPa": 2.1, "kinetic_energy_and_motion": "Bi 100%"}, {"frequency_cm-1": 88, "symmetry": "E2u", "allowed_in": "neither Raman nor infrared", "gruneisen_parameter": 2.9, "slope_cm-1_per_GPa": 2.6, "kinetic_energy_and_motion": "Pd 100%"}, {"frequency_cm-1": 93, "symmetry": "B1g", "allowed_in": "neither Raman nor infrared", "gruneisen_parameter": 2.3, "slope_cm-1_per_GPa": 2.2, "kinetic_energy_and_motion": "Bi 100%"}, {"frequency_cm-1": 101, "symmetry": "A2u", "allowed_in": "infrared", "gruneisen_parameter": 2.8, "slope_cm-1_per_GPa": 2.8, "kinetic_energy_and_motion": "Pd 66%, Bi 34%"}, {"frequency_cm-1": 135, "symmetry": "E1u", "allowed_in": "infrared", "gruneisen_parameter": 2.6, "slope_cm-1_per_GPa": 3.6, "kinetic_energy_and_motion": "Pd 66%, Bi 34%; stretches Pd–Bi"}, {"frequency_cm-1": 170, "symmetry": "B2u", "allowed_in": "neither Raman nor infrared", "gruneisen_parameter": 2.55, "slope_cm-1_per_GPa": 4.4, "kinetic_energy_and_motion": "Pd 100%"}], "bulk_modulus_GPa": 100, "percent_change_of_axes_for_1_percent_of_volume": {"a": 0.33, "c": 0.34}}, "structure": {"cell": {"a": 4.265, "c": 5.747}, "sites": [["Pd", "2a", 0, 0, 0], ["Bi", "2c", "1/3", "2/3", 0.25]], "relaxed_in": "r²SCAN", "starting_structure": "a measured one from the Crystallography Open Database"}, "ground_state": {"method": "r²SCAN", "program": "dft", "energy_above_hull_meV_per_atom": 0, "magnetic_order": "none"}, "notes_on_the_results": {"notes": ["If it's really a metal, free electrons largely hide the infrared lines.", "A separate calculation of its harmonic spectrum, by frozen waves, found no imaginary mode at its own wavevectors."]}, "run_times": {"this_property": ["r²SCAN relaxation in a fixed cell, 7 runs (4 atoms, 3,072 k-points, 1 step): 6 to 9 s each on 16 vCPUs (AMD EPYC), summing to 53 s.", "r²SCAN DFPT Γ-point phonons with their ground state, 3 runs (4 atoms, 3,072 k-points): 3.4 to 3.6 min each on 16 vCPUs (AMD EPYC), summing to 11 min.", "Together these used 3.0 vCPU-hours."]}}